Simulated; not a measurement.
{"material": "amorphous Si oxynitride with 19% N", "nominal_atomic_percent": {"N": 12.28, "O": 52.34, "Si": 35.38}, "how_its_cells_were_made": "The learned potential PET-MAD-S 1.6 cooled 6 melts of about 98 atoms (starting temperature 3900 to 4500 K) at 86 to 99 K/ps, with its pressure corrected to DFT's, to 45% of their starting temperature, and then to 300 K in a few ps. VASP, in r²SCAN+rVV10 without spin, then relaxed each glass's atoms and volume at 0 K. Springs kept the hot anions from pairing. So fast a quench leaves more disorder than a real glass has, and the composition may really crystallise or unmix.", "cell": "Number 5 of 6. One cell's values scatter about the glass's.", "atoms_in_the_cell": {"N": 12, "O": 52, "Si": 35}, "structure": {"method": "A learned potential's quench, last relaxed in r²SCAN+rVV10 by our DFT code.", "cubic_cell_side_angstrom": 11.183, "positions_angstrom": {"N": [[2.65, 4.07, 6.2], [2.59, 0.5, 2.63], [2.8, 3.1, 0.87], [7.33, 7.82, 10.34], [9.12, 1.41, 2.28], [1.5, 9.64, 9.62], [4.91, 10.06, 2.72], [7.63, 6.25, 6.1], [3.79, 1.98, 10.17], [2.09, 6.06, 4.21], [2.29, 3.32, 3.49], [8.83, 9.71, 2.3]], "O": [[7.35, 3.95, 7.52], [6.45, 5.64, 1.57], [5.61, 1.24, 8.32], [1.2, 8.26, 5.67], [3.81, 8.07, 9.63], [3.57, 5.42, 8.54], [5.91, 10.03, 0.09], [3.2, 6.79, 6.49], [3.44, 8.45, 4.4], [8.16, 1.63, 8.55], [5.83, 3.42, 0.44], [11.04, 9.61, 7.36], [1.03, 2.96, 9.86], [9.86, 2.62, 11.0], [7.52, 0.07, 4.11], [3.02, 1.65, 7.73], [5.38, 10.12, 5.27], [2.1, 7.69, 1.92], [8.42, 3.86, 1.49], [3.95, 10.64, 9.06], [9.33, 2.73, 6.31], [7.27, 0.18, 6.66], [2.03, 6.3, 10.38], [0.59, 2.76, 7.13], [4.33, 1.46, 4.03], [0.0, 7.58, 0.24], [4.57, 5.88, 10.89], [1.38, 5.22, 1.79], [9.79, 3.56, 8.68], [0.16, 7.35, 8.85], [10.24, 5.12, 6.75], [1.56, 0.8, 0.06], [0.24, 4.0, 4.88], [3.93, 5.8, 2.28], [5.15, 4.99, 6.42], [10.85, 7.87, 2.79], [7.27, 10.42, 9.13], [5.0, 7.89, 1.28], [8.83, 6.38, 8.53], [7.62, 5.07, 10.47], [6.27, 6.13, 8.47], [10.86, 5.13, 10.38], [0.82, 9.86, 1.42], [10.22, 9.49, 4.68], [7.63, 9.0, 5.71], [5.95, 7.75, 4.22], [0.05, 3.07, 1.83], [3.33, 9.96, 0.43], [4.92, 1.26, 1.41], [2.04, 1.48, 5.37], [8.59, 7.44, 3.88], [9.92, 7.57, 6.38]], "Si": [[9.53, 8.67, 3.35], [8.6, 2.96, 7.77], [10.68, 3.56, 10.0], [7.42, 7.55, 4.97], [1.57, 3.62, 1.96], [2.39, 6.23, 2.53], [2.47, 7.4, 5.19], [2.69, 1.72, 3.91], [1.81, 4.43, 4.71], [9.17, 6.3, 6.95], [7.14, 4.44, 0.7], [3.09, 9.52, 9.86], [4.46, 2.55, 0.49], [1.95, 10.95, 1.23], [10.87, 8.76, 5.94], [2.17, 2.23, 10.73], [2.12, 2.47, 6.68], [5.03, 6.28, 1.21], [4.92, 9.03, 4.15], [4.09, 1.07, 8.8], [8.56, 0.04, 2.83], [0.52, 8.9, 8.62], [3.53, 6.43, 9.8], [9.63, 2.7, 1.44], [7.52, 6.39, 9.52], [7.05, 0.55, 8.19], [3.64, 5.28, 6.93], [0.61, 8.26, 1.57], [0.45, 6.53, 10.28], [6.91, 9.32, 10.22], [6.58, 5.32, 7.09], [4.84, 9.45, 1.15], [6.98, 10.45, 5.4], [10.68, 3.64, 6.27], [4.36, 0.5, 2.72]]}}, "density": {"method": "The volume that VASP's r²SCAN+rVV10 gave after the learned potential's quench.", "known_error": "It was 4% from the measured density (root mean square) in 45 oxide glasses and dense films.", "g_per_cm3": 2.35}, "thermal_conductivity": {"method": "Calculated by the harmonic theory of Allen and Feldman, in r²SCAN+rVV10 without spin, by our plane-wave PAW DFT code. That relaxed the cell's atoms again at its volume, to 0.003 eV/Å, and found its force constants by perturbation theory, at 500 eV and Γ. They were interpolated to 4×4×4 wavevectors, with the long-ranged forces of the Born charges. A mode's diffusivity sums its couplings to the others by the heat flux, and we gave that sum's delta function a Gaussian's standard deviation of 1.6 meV, which is four spacings of the lower half of the modes. The modes have Bose–Einstein statistics, and the structure is frozen at every temperature. Anharmonicity, the long free paths of sound waves, any electrons' heat and a film's interfaces are left out.", "known_error": "It usually reads low, and it failed its check on films. For about 55 bulk oxide glasses at room temperature, it gave a median 0.8 of the measured value, and 0.65 to 1.1 for eight in ten. About a quarter of those were measured as diffusivities, which we multiplied by our own heat capacities. For 19 oxide and nitride films the median was 0.8 too, but that range was 0.5 to 1.6, and it predicted the changes between one laboratory's films no better than assuming none. In–Zn and In–Ga–Zn oxides read 0.45 to 0.75, and no oxide of Hf or Zr could be checked. Other temperatures are nearly unchecked, and the cold values can be much lower still, as Si₃N₄'s was at 100 K.", "at_300_k_w_per_m_k": 0.973, "along_x_y_and_z_at_300_k_w_per_m_k": [0.973, 0.991, 0.954], "by_temperature_w_per_m_k": {"100 K": 0.444, "150 K": 0.644, "200 K": 0.788, "250 K": 0.893, "300 K": 0.973, "400 K": 1.08, "500 K": 1.15, "600 K": 1.19}}, "dielectric_response": {"method": "Perturbation theory in r²SCAN+rVV10 by our DFT code, on a shifted 2×2×2 mesh, with the ions' part from the harmonic modes at Γ. One soft mode can dominate that part in a cell.", "known_error": "These weren't themselves checked against measurements. In 356 oxide cells both constants were a median 2% above those of a method in VASP, whose static constant erred by about 25% against measured oxides. That one was 1.6 to 1.8 times too high for five of nine films with much La or Zr, and only 0.4 to 0.6 of the four highest measured constants, those of Nb₂O₅, SrTa₂O₆, LaLuO₃ and a bismuth borate.", "electronic_dielectric_constant": 2.44, "static_dielectric_constant": 4.5, "mean_born_charges_e": {"N": -1.94, "O": -1.7, "Si": 3.18}}, "run_times": ["r²SCAN+rVV10 relaxation, perturbation theory with a field and Allen–Feldman sums in our DFT code (99 atoms): 422 s on 16 vCPUs (AMD EPYC)."]}